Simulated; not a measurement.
{"formula": "Rh6CuZn5", "space_group": "Immm", "property": "optical response and colour of a metal", "method": {"name": "r²SCAN", "program": "dft", "known_error": "In our tests on 21 metals, its reflectance near 633 nm missed the measured one by 4 percentage points in the median, but by 19 to 28 in copper, TiN and AuAl₂, and in an earlier test by 38 in VN."}, "notes": ["The spectrum is that of independent particles, without local fields or spin–orbit coupling. The free electrons' damping isn't calculated, but taken as 0.1 eV. The transitions between bands are smeared by 0.1 eV, and their lifetimes, which would smooth peaks and dips, are left out.", "A reflectance is a flat surface's at normal incidence, and the colour is that of its mirror reflection in daylight. They and ε are means over polarisations. The film is free-standing and has that mean ε, and the sunlight is AM1.5G. The sphere is far smaller than the wavelength, and a value for a range is a mean over photon energy. The dip is the lowest clear local minimum from 390 to 750 nm, and its place is only rough.", "The lowest plasmon is taken as the first energy at which ε₁ rises through zero with an ε₂ under 2, or under 5 if that zero is sharp. The strongest peak of energy loss can lie far higher. Over 8 eV ε₁ often grazes zero, so the plasmon can be many eV wide, and another zero could have counted. Its energy hasn't been tested against measurement."], "structure": {"cell": {"a": 4.214, "b": 5.953, "c": 12.639}, "sites": [["Rh", "4g", 0, 0.2484, 0], ["Rh", "8l", 0, 0.2507, 0.3339], ["Cu", "2b", 0, 0.5, 0.5], ["Zn", "2c", 0.5, 0.5, 0], ["Zn", "4i", 0, 0, 0.166], ["Zn", "4j", 0.5, 0, 0.3333]], "relaxed_in": "r²SCAN", "starting_structure": "a calculated one from the Alexandria database"}, "values": {"unscreened_plasma_energy_of_free_electrons_eV": 5.31, "least_unscreened_plasma_energy_over_polarisations_eV": 4.97, "polarisation_of_plasmon_and_onset": "along a", "lowest_plasmon_eV": 19.19, "interband_onset_eV": null, "reflectance_percent": {"450 nm": 53, "550 nm": 49, "633 nm": 48, "650 nm": 50}, "permittivity_at_633_nm": {"ε1": -2.0, "ε2": 11}, "dip_in_reflectance": {"wavelength_nm": 600, "reflectance_percent": 47}, "interband_ε2": {"0.5 eV": 98, "0.75 eV": 37, "1 eV": 18, "1.25 eV": 12, "1.5 eV": 10, "2 eV": 11, "3 eV": 12, "5 eV": 5.0}, "plasmonic_quality_−ε1/ε2_at_633_nm": 0.18, "colour_CIELAB": {"L*": 76, "a*": 0, "b*": -4, "C*": 4}, "sunlight_absorbed_by_an_opaque_piece_percent": 33, "daylight_through_a_10_nm_film_percent": 31, "width_of_hyperbolic_range_eV": 0.0, "absorption_of_a_small_sphere_in_water_um2_per_um3": {"400 to 700 nm": 20, "700 to 1350 nm": 5.8}, "mean_interband_ε2_from_800_to_2500_nm": 27}, "ground_state": {"method": "r²SCAN", "program": "dft", "energy_above_hull_meV_per_atom": 30, "magnetic_order": "none"}, "notes_on_the_results": {"notes": ["The free electrons' plasma energy is 5.31 eV (5.7 along a, 5.2 along b and 5.0 along c). The plasmon is given for light polarised along a, where the crystal conducts best. That polarisation's ε₁ first rises through zero at 4.77 eV, but with an ε₂ of 4.8 that is too damped to count as a plasmon. With such a loss a zero counts only if its width is under a fifth of its energy, and this one's width is 2.25 eV. The lowest zero that is sharp, or has little loss, is the plasmon at 19.19 eV.", "Up to 8 eV, the mean ε₂ of the transitions between bands has local peaks of 15 at 2.4 eV and 7.0 at 5.9 eV. For light polarised along a, the ε₂ of the transitions between bands is already over 1 at 0.3 eV, the lowest energy that is looked at, so no onset is given. A clear window, in which it stays under 1 just above the plasmon, is looked for only where the plasmon lies under 5 eV.", "Between 0.5 and 5 eV, a small sphere of it in water absorbs with its most prominent peak at 4.49 eV, where its cross-section for each volume is 74 μm² per μm³ and ε is −1.1 + 5.2i for the polarisation that absorbs most. The sphere's plasmon needs ε₁ near −3.5 and a small ε₂.", "From 6.48 eV to 6.60 eV, ε₁ is negative for one polarisation and positive for another. But to count as hyperbolic it has to be larger in size than ε₂ in both, and no such range is 0.05 eV wide. Within that stretch it comes nearest at 6.52 eV, where ε is 0.11 + 4.3i along a, −0.11 + 4.4i along b and 0.03 + 4.2i along c."]}, "run_times": {"this_property": ["r²SCAN single point with independent-particle optics (12 atoms, 432 k-points, 174 bands, k·p interpolation between the k-points): 4.3 min on 4 vCPUs (Intel Xeon)."]}}